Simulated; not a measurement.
{"formula": "Ti2MoIr", "space_group": "P4/mmm", "property": "optical response and colour of a metal", "method": {"name": "r²SCAN", "program": "dft", "known_error": "In our tests on 21 metals, its reflectance near 633 nm missed the measured one by 4 percentage points in the median, but by 19 to 28 in copper, TiN and AuAl₂, and in an earlier test by 38 in VN."}, "notes": ["The spectrum is that of independent particles, without local fields or spin–orbit coupling. The free electrons' damping isn't calculated, but taken as 0.1 eV. The transitions between bands are smeared by 0.1 eV, and their lifetimes, which would smooth peaks and dips, are left out.", "A reflectance is a flat surface's at normal incidence, and the colour is that of its mirror reflection in daylight. They and ε are means over polarisations. The film is free-standing and has that mean ε, and the sunlight is AM1.5G. The sphere is far smaller than the wavelength, and a value for a range is a mean over photon energy.", "The lowest plasmon is taken as the first energy at which ε₁ rises through zero with an ε₂ under 2, or under 5 if that zero is sharp. The strongest peak of energy loss can lie far higher. Over 8 eV ε₁ often grazes zero, so the plasmon can be many eV wide, and another zero could have counted. Its energy hasn't been tested against measurement."], "values": {"unscreened_plasma_energy_of_free_electrons_eV": 5.42, "least_unscreened_plasma_energy_over_polarisations_eV": 5.06, "polarisation_of_plasmon_and_onset": "along c", "lowest_plasmon_eV": 11.6, "interband_onset_eV": null, "reflectance_percent": {"450 nm": 57, "550 nm": 60, "633 nm": 63, "650 nm": 64}, "permittivity_at_633_nm": {"ε1": -0.06, "ε2": 37}, "interband_ε2": {"0.5 eV": 68, "0.75 eV": 35, "1 eV": 27, "1.25 eV": 27, "1.5 eV": 30, "2 eV": 35, "3 eV": 21, "5 eV": 14}, "plasmonic_quality_−ε1/ε2_at_633_nm": 0.0, "colour_CIELAB": {"L*": 82, "a*": 1, "b*": 3, "C*": 3}, "sunlight_absorbed_by_an_opaque_piece_percent": 39, "daylight_through_a_10_nm_film_percent": 14, "width_of_hyperbolic_range_eV": 0.0, "absorption_of_a_small_sphere_in_water_um2_per_um3": {"400 to 700 nm": 9.7, "700 to 1350 nm": 4.0}, "mean_interband_ε2_from_800_to_2500_nm": 33}, "structure": {"cell": {"a": 4.423, "c": 3.083}, "sites": [["Ti", "2e", 0, 0.5, 0.5], ["Mo", "1a", 0, 0, 0], ["Ir", "1c", 0.5, 0.5, 0]], "relaxed_in": "r²SCAN", "starting_structure": "a calculated one from the Open Quantum Materials Database"}, "ground_state": {"method": "r²SCAN", "program": "dft", "energy_above_hull_meV_per_atom": 15, "magnetic_order": "none"}, "notes_on_the_results": {"notes": ["The free electrons' plasma energy is 5.42 eV (5.1 across c and 6.1 along c). The plasmon is given for light polarised along c, where the crystal conducts best. That polarisation's ε₁ first rises through zero at 1.18 eV, but with an ε₂ of 36 that is too damped to count as a plasmon. The lowest zero that is sharp, or has little loss, is the plasmon at 11.60 eV.", "Up to 8 eV, the mean ε₂ of the transitions between bands has a local peak of 42 at 1.8 eV. For light polarised along c, the ε₂ of the transitions between bands is already over 1 at 0.3 eV, the lowest energy that is looked at, so no onset is given. A clear window, in which it stays under 1 just above the plasmon, is looked for only where the plasmon lies under 5 eV.", "At 633 nm, by axis, ε is 3.9 + 38i across c and −7.9 + 36i along c. Depending on the polarisation, it reflects 62% across c and 67% along c, a contrast of 5 points.", "The absorption of a small sphere of it in water has no strong, clear peak between 0.5 and 5 eV, but rises to 35 μm² per μm³ by 5 eV. The sphere's plasmon needs ε₁ near −3.5 and a small ε₂.", "From 2.31 eV to 3.28 eV, ε₁ is negative for one polarisation and positive for another, and that is the widest of several such stretches. But to count as hyperbolic it has to be larger in size than ε₂ in both, and no such range is 0.05 eV wide. Within that stretch it comes nearest at 3.04 eV, where ε is 3.8 + 23i across c and −5.4 + 17i along c.", "The remaining notes are on the crystal's structure and ground state.", "The crystal lies 15 meV per atom above another structure of this formula, one from the Materials Project in space group Fm-3m."]}, "run_times": {"this_property": ["r²SCAN single point with independent-particle optics (4 atoms, 980 k-points, 490-point k-mesh for the optics, 68 bands, k·p interpolation between the k-points): 38 s on 4 vCPUs (AMD EPYC)."]}}